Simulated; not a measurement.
{"molecule": "Pt(CO)3(py)", "what": "The cross section and rate for the ionisation of tricarbonyl(pyridine)platinum by electrons, with its polarisability, in the gas", "formula": "C8H5NO3Pt", "ligands": {"CO": "carbonyl", "py": "pyridine"}, "about": "Each species is calculated as one molecule in vacuum, in its lowest form found. Molecules are chosen to fill series, and some have never been made.", "series": ["The ions of M(CO)3(py), in the gas", "The ions of Pt(CO)3L (L neutral), in the gas"], "method": {"structure": "The lowest form found of the neutral, a singlet, from starts that the learned potential OrbMol-v2 proposed. It was relaxed in ωB97X-D3(BJ), in PySCF.", "cross_section": "The binary-encounter-Bethe (BEB) model of Kim and Rudd (Phys. Rev. A 50, 3954), a formula with no fitted constant, on the binding and kinetic energies of Hartree–Fock orbitals from PySCF 2.15.1. Those are in def2-TZVP. The level with the largest share (99%) of the orbital that ωB97X-D3(BJ)'s ion lacks is moved to ωB97M-V's vertical ionisation energy, as is any that lies above that, and the others keep Hartree–Fock's energies, which are often too deep. The rates depend strongly on those levels, so they're rougher than the peak. It's the total over all the ions that a collision gives, but leaves out excitation followed by autoionisation. Orbitals of like energies are listed together. Atoms beyond Ne have that basis uncontracted, and SBKJC core potentials, after Huo and Kim (Chem. Phys. Lett. 319, 576). Ionisation from those cores is left out.", "on_G₀W₀'s_levels": "The same sum, on ωB97X-D3(BJ)'s orbitals in that basis, with their binding energies from PySCF's G₀W₀ (density-fitted, by analytic continuation), and with no level moved. Each estimates a band of the photoelectron spectrum, without spin–orbit coupling, though beyond about 20 eV a real band often breaks up into satellites. Levels that DFT puts deeper than 40 eV only keep DFT's energies, and are marked so. A level's make-up is Löwdin's, in the free atoms' orbitals.", "dipole_and_polarisability": "ωB97M-V without its VV10 term, in PySCF, with all electrons in x2c-TZVPPall and diffuse functions. The polarisability is the electronic part alone, from the dipole in small static fields."}, "checks_against_measurements": ["On 1 measured peak cross section of a transition metal's compound, BEB on Hartree–Fock's levels is off by 0.30 Å² (2.0%), but that is too few to judge. BEB on G₀W₀'s levels is off by 9.7%.", "The rates, and the cross sections away from the peak, aren't checked.", "On 23 measured first photoelectron bands of transition metals' compounds (mostly closed shells), G₀W₀ is off by a mean of 0.25 eV (2.6%) and at most 0.7 eV, which passes the limit of 5% that was set beforehand. Their deeper levels aren't checked.", "On 16 measured polarisabilities (of hydrides, halides, three metallocenes and OsO4), ωB97M-V is off by a mean of 0.31 Å³ (3.6%), which passes the limit of 6% that was set beforehand, as do its trends. It had no case like this one, so this counts as unchecked."], "vertical_ionisation_energy_eV": {"ωB97M-V": 8.08, "PBE0-D3(BJ)": 8.07, "r²SCAN-D4": 8.03, "B2GP-PLYP-D3(BJ)": 8.35}, "Hartree–Fock_orbitals_[binding_eV,kinetic_eV,electrons]": [[9.3, 52.7, 4], [9.4, 58.7, 2, "moved to the ionisation energy"], [10.1, 28.6, 2], [11.1, 39.5, 2], [11.7, 60.9, 2], [11.8, 53.3, 2], [13.2, 46.0, 2], [14.8, 38.5, 2], [15.6, 28.7, 2], [16.5, 37.7, 2], [16.8, 37.1, 2], [17.1, 51.8, 12], [18.0, 52.3, 4], [18.3, 34.9, 2], [18.7, 42.4, 2], [18.9, 51.3, 2], [20.3, 27.8, 2], [21.6, 68.5, 4], [22.1, 60.4, 2], [24.0, 42.1, 4], [28.8, 43.8, 2], [30.2, 44.6, 2], [35.1, 49.1, 2], [40.7, 77.5, 6], [70.7, 63.7, 6], [120.7, 49.0, 2], [308.0, 436.0, 16], [424.6, 601.9, 2], [561.7, 794.4, 6]], "BEB_cross_section_Å²": {"10 eV": 0.445, "12 eV": 1.58, "15 eV": 3.74, "20 eV": 7.96, "30 eV": 15.8, "50 eV": 23.0, "70 eV": 25.1, "100 eV": 25.1, "200 eV": 20.8, "500 eV": 12.7, "1000 eV": 7.81}, "its_peak": {"eV": 84, "Å²": 25.3}, "BEB_rate_coefficient_for_Maxwellian_electrons_m³_per_s": {"kT = 2 eV": {"value": 8e-16, "with_the_methods'_highest_and_lowest_ionisation_energies": [7.5e-16, 8.1e-16]}, "kT = 3 eV": {"value": 5.4e-15, "with_the_methods'_highest_and_lowest_ionisation_energies": [5.2e-15, 5.5e-15]}, "kT = 5 eV": {"value": 3.2e-14, "with_the_methods'_highest_and_lowest_ionisation_energies": [3.1e-14, 3.2e-14]}, "kT = 10 eV": {"value": 1.6e-13, "with_the_methods'_highest_and_lowest_ionisation_energies": [1.6e-13, 1.6e-13]}}, "on_G₀W₀'s_levels": {"G₀W₀_levels_[binding_eV,kinetic_eV,electrons,make-up]": [[8.1, 58.6, 2, "52% Pt 5d"], [8.3, 53.9, 4, "48% Pt 5d"], [10.0, 59.4, 4, "76% Pt 5d"], [10.2, 30.9, 2, "97% C 2p"], [11.1, 37.8, 2, "58% C 2p, 23% N 2p"], [11.6, 46.8, 2, "33% N 2p, 26% C 2p"], [13.6, 39.3, 2, "61% C 2p, 30% H 1s"], [14.3, 31.3, 2, "63% C 2p, 29% N 2p"], [14.8, 38.5, 2, "51% C 2p"], [15.3, 42.6, 2, "54% C 2p, 25% O 2p"], [15.4, 47.0, 2, "43% C 2p, 40% O 2p"], [15.4, 52.8, 10, "61% O 2p, 31% C 2p"], [15.6, 54.7, 4, "35% O 2p, 26% Pt 5d"], [16.4, 54.0, 2, "40% O 2p, 23% C 2p"], [16.7, 40.9, 4, "56% C 2p"], [18.3, 28.9, 2, "53% C 2p, 25% H 1s"], [18.6, 67.1, 4, "44% O 2p, 25% C 2s"], [18.9, 54.5, 2, "30% C 2s, 25% O 2p"], [21.1, 42.9, 4, "42% C 2p, 29% C 2s"], [24.8, 44.8, 2, "59% C 2s"], [25.8, 45.7, 2, "54% C 2s, 26% C 2p"], [29.6, 49.8, 2, "36% N 2s, 35% C 2s"], [34.4, 78.7, 6, "58% O 2s"], [63.4, 64.4, 6, "98% Pt 5p", "DFT's"], [109.3, 50.2, 2, "96% Pt 5s", "DFT's"], [281.7, 435.4, 16, "99% C 1s", "DFT's"], [393.4, 601.4, 2, "100% N 1s", "DFT's"], [524.9, 793.7, 6, "100% O 1s", "DFT's"]], "BEB_cross_section_Å²": {"10 eV": 0.775, "12 eV": 2.33, "15 eV": 4.93, "20 eV": 10.7, "30 eV": 19.7, "50 eV": 27.5, "70 eV": 29.5, "100 eV": 29.3, "200 eV": 23.9, "500 eV": 14.4, "1000 eV": 8.85}, "its_peak": {"eV": 80, "Å²": 29.7}, "BEB_rate_coefficient_for_Maxwellian_electrons_m³_per_s": {"kT = 2 eV": 1.2e-15, "kT = 3 eV": 7.6e-15, "kT = 5 eV": 4.2e-14, "kT = 10 eV": 2.1e-13}, "agreement": "Its first level, at 8.07 eV, is 1% below ωB97M-V's vertical ionisation energy without its spin–orbit shift. Its peak is 17% above that on Hartree–Fock's levels, and its rate at kT = 3 eV is 40% above theirs."}, "in_ωB97M-V": {"dipole_moment_D": 5.84, "mean_polarisability_Å³": 22.2}, "atoms_in_ωB97X-D3(BJ)_Å": "Pt 0.000 0.000 0.000; C 1.790 0.185 -0.718; O 2.817 0.342 -1.193; C -1.266 -0.948 -1.123; O -2.008 -1.437 -1.841; C -0.684 1.508 1.014; O -1.092 2.441 1.532; C 1.591 -1.951 2.243; C 1.831 -2.864 3.268; C 0.742 -3.487 3.875; C -0.542 -3.168 3.434; C -0.681 -2.241 2.403; N 0.362 -1.646 1.821; H 2.416 -1.440 1.739; H 2.856 -3.080 3.578; H 0.891 -4.210 4.682; H -1.427 -3.627 3.880; H -1.668 -1.960 2.024", "run_times": ["ωB97X-D3(BJ) relaxations of a neutral species, with its vibrations, and its single points in four functionals and with spin–orbit coupling, and its ions at that structure, its Hartree–Fock orbitals and its dipole in small fields, in PySCF (18 atoms): 1,275 s on 16 vCPUs (Intel Xeon).", "ωB97X-D3(BJ) single points of a neutral and its cation, with the neutral's Hartree–Fock orbitals and G0W0 levels, in PySCF (18 atoms): 244 s on 16 vCPUs (AMD EPYC)."]}